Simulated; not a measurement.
{"formula": "HoNi2B2", "space_group": "C2/c", "property": "Bader charges", "method": {"name": "r²SCAN, with Bader's analysis of the density", "program": "our DFT code", "known_error": "In our tests on ten compounds of lanthanides with 4f in the core, our DFT code's charge on the lanthanide was 0.03 to 0.08 e higher than VASP's, and no other element's differed by more."}, "notes": ["A Bader charge is not an oxidation state: in a salt it's usually smaller, and in an alloy it also counts how the atoms share the space.", "Our own script averages the atoms' charges, and gives any maximum of the density on a bond between two like atoms of a non-metal or metalloid to those atoms.", "Electrons between the atoms, as in an electride, count as an atom's unless the density has a maximum there.", "The remaining notes are on the crystal's structure and ground state.", "Ho is calculated as trivalent, with its 4f electrons held in the core, so their moment and levels are left out. Its PAW file is pslibrary's, regenerated with an added f projector that was set by agreement with VASP."], "values": {"mean_charges_e": {"Ho": 1.68, "Ni": -0.31, "B": -0.53}, "mean_basin_volumes_Å3": {"Ho": 14.8, "Ni": 12.8, "B": 9.4}}, "structure": {"cell": {"a": 8.342, "b": 5.22, "c": 6.802, "beta": 126.89}, "sites": [["Ho", "4e", 0, 0.1194, 0.25], ["Ni", "8f", 0.1258, 0.4052, 0.7003], ["B", "8f", 0.1703, 0.3261, 0.0253]], "relaxed_in": "r²SCAN", "starting_structure": "a calculated one from the Materials Project"}, "ground_state": {"method": "r²SCAN", "program": "our DFT code", "energy_above_hull_meV_per_atom": 0, "magnetic_order_without_4f_moments": "none"}, "run_times": {"this_property": ["Our DFT code, r²SCAN single point with Bader charges (10 atoms, 720 k-points): 21 s on 16 vCPUs (AMD EPYC)."]}}